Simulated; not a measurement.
{"formula": "ZrVB4", "space_group": "Pbam", "property": "relaxed structure and formation energy", "method": {"name": "r²SCAN", "program": "dft", "known_error": "On magnetic metals in our tests, it missed measured formation enthalpies by 0.08 eV per atom and volumes by 2% on average. Its competing phases and elements may have used any of our builds. Put on one zero, their energies agreed within 0.13 meV per atom in nine of ten, but about one magnetic run in fifty ended in another state."}, "notes": ["A learned potential took the relaxation's first steps, and DFT finished it. No distortion of lower symmetry was looked for, except any that an order of spins or orbitals brings, so the crystal may be unstable against one.", "The hull is built from a list of measured and predicted phases of these elements, in the same method. Most of those were relaxed by a learned potential and then loosely by DFT, which in a few left the potential's cell as it was.", "In our tests the cohesive energies of 22 transition metals missed by 0.4 eV per atom on average, and a compound carries its elements' errors in proportion.", "The states at the Fermi level are averaged over about 0.1 eV.", "A label such as B1 counts that element's sites, in the structure's order.", "The formation energy is relative to ω-Zr (lower in r²SCAN than its usual form), bcc V and α-rhombohedral B."], "caution": "Some of these results are doubtful; see the notes after them.", "structure": {"cell": {"a": 5.854, "b": 11.299, "c": 3.367}, "sites": [["Zr", "4g", 0.1263, 0.1495, 0], ["V", "4g", 0.1293, 0.416, 0], ["B", "4h", 0.0225, 0.6947, 0.5], ["B", "4h", 0.1158, 0.5482, 0.5], ["B", "4h", 0.132, 0.9675, 0.5], ["B", "4h", 0.2095, 0.8129, 0.5]], "relaxed_in": "r²SCAN", "before_relaxation": {"source": "a calculated one from the Alexandria database", "space_group": "Pbam", "cell": {"a": 5.881, "b": 11.367, "c": 3.353}, "sites": [["Zr", "4g", 0.126, 0.1498, 0], ["V", "4g", 0.1301, 0.4152, 0], ["B", "4h", 0.0226, 0.6946, 0.5], ["B", "4h", 0.1161, 0.548, 0.5], ["B", "4h", 0.1316, 0.967, 0.5], ["B", "4h", 0.2094, 0.8124, 0.5]]}}, "values": {"formation_energy_eV_per_atom": -0.837, "energy_above_hull_meV_per_atom": 82, "cohesive_energy_eV_per_atom": 6.69, "band_gap_eV": 0.0, "states_at_fermi_level_per_eV_per_atom": 0.21, "unenhanced_sommerfeld_coefficient_mJ_per_K2_per_mol_of_atoms": 0.49, "density_g_per_cm3": 5.53, "volume_Å3_per_atom": 9.28, "magnetic_order": "antiferromagnetic", "kind_of_order_is_decided_in_this_method": false, "net_moment_μB_per_formula_unit": 0.0, "dimensions_of_bonding": 3, "is_polar": false, "nearest_neighbours_Å": {"B–B": 1.71, "V–B": 2.25, "Zr–B": 2.53}, "neighbours": {"Zr": "14 B at 2.53 to 2.71 Å, 4 V (2 at 3.00, 1 at 3.01 and 1 at 3.04 Å) and 5 Zr (2 at 3.37, 1 at 3.69 and 2 at 3.71 Å)", "V": "10 B (6 at 2.25, 2 at 2.26 and 2 at 2.28 Å), 1 V at 2.43 Å and 4 Zr (2 at 3.00, 1 at 3.01 and 1 at 3.04 Å)", "B1": "3 B (1 at 1.73, 1 at 1.74 and 1 at 1.83 Å), 2 V at 2.28 Å and 4 Zr (2 at 2.59 and 2 at 2.71 Å)", "B2": "3 B at 1.74 Å, 4 V at 2.25 Å and 2 Zr at 2.53 Å", "B3": "3 B (1 at 1.71, 1 at 1.74 and 1 at 1.80 Å), 2 V at 2.26 Å and 4 Zr (2 at 2.62 and 2 at 2.66 Å)", "B4": "3 B (1 at 1.73, 1 at 1.80 and 1 at 1.83 Å), 2 V at 2.25 Å and 4 Zr (2 at 2.62 and 2 at 2.68 Å)"}, "lowest_mixture_of_other_formulas": [{"formula": "VB2", "space_group": "P6/mmm", "share_of_atoms": 0.5, "formation_energy_eV_per_atom": -0.774, "structure_is_from": "the Materials Project"}, {"formula": "ZrB2", "space_group": "P6/mmm", "share_of_atoms": 0.5, "formation_energy_eV_per_atom": -1.063, "structure_is_from": "the Materials Project"}], "energy_above_that_mixture_meV_per_atom": 82}, "notes_on_the_results": {"notes": ["Another structure of this formula, one built by analogy with a form of ZrTaB₄, in space group P6/mmm, lies 36 meV per atom below the crystal. That structure has a formation energy of −0.872 eV per atom and 9.0 Å³ per atom, and is listed with 6 atoms in its primitive cell. On its own mesh of k-points, that structure's gap is zero in r²SCAN.", "The magnetic order is undecided, since the lowest states are too close to rank with confidence. DFT often gives a metal weak moments that the real one lacks, so this one's may not be real."]}, "run_times": {"relaxation_and_ground_state": ["The learned potential PET-OMat, first guess at the structure, which DFT may not use (24 atoms): 9 s on 4 vCPUs (AMD EPYC).", "r²SCAN single point, 3 runs (24 atoms): from 20 s (162 k-points, light settings) to 56 s (40 k-points, spin-polarised) on 4 vCPUs (Intel Xeon), summing to 98 s.", "r²SCAN single point, 21 runs: from 10 s (24 atoms, 198 k-points, spin-polarised, light settings) to 60 s (48 atoms, 81 k-points, spin-polarised, light settings) on 16 vCPUs, summing to 9.8 min.", "r²SCAN relaxation, 2 runs (24 atoms, 180 k-points): 18 s (7 steps) and 31 s (spin-polarised, 6 steps) on 16 vCPUs (Intel Xeon).", "r²SCAN single point with band energies (24 atoms, 396 k-points, bands at 256 k-points, spin-polarised): 75 s on 16 vCPUs (Intel Xeon).", "Together these used 3.3 vCPU-hours."]}}